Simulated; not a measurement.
{"material": "amorphous Si₇₀La₂₅Mg₅ oxynitride with 51% N", "family": "silicate glasses and oxynitrides", "design": {"base": "Si", "second": "Mg", "second_percent": 5, "third": "La", "third_percent": 25, "fourth": null, "fourth_percent": 0, "nitrogen": 51}, "nominal_atomic_percent": {"La": 10.19, "Mg": 2.04, "N": 30.22, "O": 29.03, "Si": 28.52}, "method": "One cell of this glass, which learned potentials quenched from the melt and DFT then relaxed. One cell's values scatter about the glass's. Springs kept the hot anions from pairing. So fast a quench leaves more disorder than a real glass has, and the composition may really crystallise or unmix. VASP then calculated the cells in r²SCAN+rVV10 at one k-point, without spin. A cell counts as relaxed if no force is over 0.15 eV/Å. A learned potential proposes how the ions follow a strain or a field, and directions in which it slides are pinned. That can leave one cell's modulus a fifth too high. The moduli are Voigt's averages, an upper bound. Neighbours are counted within 1.32 times the cation's usual distance to its three nearest anions, and their means are over the cations. The mean bond length averages each kind of bond's median. The formation energy is from the elements' crystals and molecules, whose runs had their own cutoff and k-meshes, with no correction. The electrons' responses are plain r²SCAN's. The spectrum is of independent electrons on a finer mesh, with the empty bands raised by HSE06's shift. Tauc's line is fitted where α is 30,000 to 200,000 per cm, and no gap is given where it ends well below the cells' lowest transitions. The index is at 633 nm, from ε∞ in a finite field, with that spectrum's dispersion.", "check_against_measurements": {"summary": "Against measurements on dense films and bulk glasses of oxides and oxynitrides, this method's mean error, and its root-mean-square error in a change, were: density 1% low and 5% (45 cases); Young's modulus 18% low and 21% (29 cases); index 1% high and 3% (34 cases); dielectric constant κ 3% low and 37% (76 cases); Tauc gap 13% low and 23% (31 cases, and 1 with no value). Over amorphous materials of all sorts, they were 1% high and 2% for 50 bond lengths, and 1% high and 13% for 53 coordination numbers. No formation energy or thermal conductivity was compared.", "properties": {"density": {"bar": "met", "least_change_taken_as_resolved": "12%"}, "Young's modulus": {"bar": "missed, with an error in a change of 21% (23% among films), against a bar of 11% and 64% for predicting no change", "least_change_taken_as_resolved": "26%"}, "refractive index": {"bar": "missed, with an error in a change of 4.1% among films, against a bar of 3.5% and 19% for predicting no change", "least_change_taken_as_resolved": "7%"}, "dielectric constant κ": {"bar": "missed, with an error in a change of 37% (45% among films), against a bar of 15% and 90% for predicting no change", "least_change_taken_as_resolved": "45%"}, "Tauc gap": {"bar": "missed, with an error in a change of 23%, against a bar of 9% and 39% for predicting no change", "least_change_taken_as_resolved": "26%"}, "mean bond length": {"bar": "missed, with an error in a change of 2.7% among films, against a bar of 2% and 22% for predicting no change", "least_change_taken_as_resolved": "4%"}, "mean coordination number": {"bar": "missed, with an error in a change of 13% (15% among films), against a bar of 10% and 69% for predicting no change", "least_change_taken_as_resolved": "17%"}}}, "atoms_in_the_cell": {"La": 10, "Mg": 2, "N": 30, "O": 28, "Si": 28}, "density_g_per_cm3": 3.852, "youngs_modulus_gpa": 104.111, "mean_coordination": 4.675, "mean_bond_length_angstrom": 2.023, "formation_energy_ev_per_atom": -2.17, "bulk_modulus_gpa": 85.629, "shear_modulus_gpa": 40.124, "failures": [], "structure_from_the_learned_potential": {"cubic_cell_side_angstrom": 11.03, "positions_angstrom": {"La": [[6.686, 6.756, 6.247], [8.737, 9.207, 0.79], [8.315, 5.859, 9.817], [3.6, 7.65, 10.194], [8.392, 3.438, 4.02], [10.597, 7.277, 3.887], [1.869, 1.861, 1.5], [6.654, 0.234, 8.966], [3.014, 3.062, 8.512], [8.027, 10.385, 5.47]], "Mg": [[0.132, 2.093, 5.691], [5.866, 0.93, 2.553]], "N": [[8.535, 4.273, 1.471], [3.56, 6.165, 1.753], [3.816, 4.019, 3.652], [6.304, 4.521, 5.147], [0.219, 5.685, 6.096], [2.602, 9.009, 0.909], [4.299, 8.676, 5.485], [1.663, 10.188, 3.123], [7.449, 2.019, 0.011], [2.561, 0.527, 10.496], [5.129, 10.253, 10.756], [4.887, 1.95, 9.876], [4.557, 9.311, 2.719], [0.431, 1.572, 3.548], [6.21, 5.524, 2.556], [8.671, 5.955, 7.347], [10.583, 9.548, 7.906], [5.635, 7.749, 0.706], [1.364, 8.382, 6.067], [9.673, 3.381, 6.312], [5.699, 0.004, 4.563], [8.88, 0.733, 7.455], [1.92, 3.43, 5.761], [4.584, 2.44, 5.903], [0.758, 0.095, 5.802], [9.794, 10.328, 2.851], [3.051, 1.174, 4.445], [7.01, 2.54, 7.22], [2.665, 6.275, 6.035], [6.293, 4.477, 10.083]], "O": [[8.722, 5.917, 3.592], [9.849, 7.795, 9.954], [8.759, 10.433, 9.763], [0.827, 7.041, 8.41], [6.276, 9.467, 7.237], [6.742, 8.514, 4.485], [4.255, 1.239, 1.433], [10.25, 2.599, 0.157], [9.266, 3.119, 8.861], [10.881, 0.975, 9.19], [9.001, 1.804, 2.216], [0.398, 10.616, 0.745], [1.502, 5.342, 3.699], [9.046, 1.255, 4.619], [6.814, 10.183, 1.801], [9.957, 8.949, 5.404], [8.26, 6.906, 1.102], [2.0, 4.021, 1.493], [4.205, 11.018, 6.877], [6.081, 6.594, 8.594], [6.263, 2.809, 3.136], [1.282, 9.078, 9.798], [10.952, 8.267, 1.897], [3.723, 5.28, 9.41], [2.494, 7.84, 3.659], [0.91, 3.36, 9.223], [5.065, 4.407, 7.529], [3.825, 8.654, 8.161]], "Si": [[4.47, 0.777, 5.442], [0.238, 9.833, 2.207], [9.814, 4.998, 6.703], [5.495, 9.394, 1.177], [1.504, 0.397, 4.31], [0.021, 8.356, 9.062], [2.824, 7.857, 5.258], [5.558, 4.216, 3.599], [4.635, 9.42, 7.051], [8.736, 2.73, 0.869], [5.87, 3.444, 6.432], [2.879, 9.053, 2.545], [9.907, 0.908, 3.263], [8.651, 2.432, 7.423], [1.674, 5.023, 5.317], [3.262, 2.861, 4.868], [9.8, 10.93, 8.594], [10.629, 2.532, 9.603], [2.747, 4.946, 2.556], [7.953, 5.695, 2.119], [5.282, 5.224, 8.96], [6.178, 2.879, 10.453], [0.181, 9.632, 6.28], [5.139, 6.537, 1.731], [1.238, 6.886, 6.869], [5.362, 9.362, 4.229], [1.787, 10.125, 10.953], [4.216, 0.667, 10.913]]}}, "structure_relaxed_by_dft": {"cubic_cell_side_angstrom": 11.006, "positions_angstrom": {"La": [[6.688, 6.842, 6.316], [8.728, 9.27, 0.788], [8.18, 5.943, 9.938], [3.52, 7.605, 10.096], [8.233, 3.535, 4.53], [10.663, 7.098, 3.795], [2.024, 1.854, 1.602], [6.526, 0.106, 8.791], [2.907, 2.914, 8.594], [8.135, 10.376, 5.221]], "Mg": [[0.213, 2.095, 5.737], [6.15, 1.101, 2.247]], "N": [[8.543, 4.555, 0.973], [3.538, 6.14, 1.764], [3.779, 3.938, 3.567], [6.075, 4.692, 5.173], [0.285, 5.658, 6.15], [2.558, 9.004, 0.85], [4.292, 8.679, 5.375], [1.65, 10.198, 3.106], [7.289, 2.023, 0.467], [2.577, 0.586, 10.459], [5.109, 10.182, 10.662], [4.953, 1.878, 9.811], [4.529, 9.216, 2.647], [0.565, 1.666, 3.604], [6.207, 5.496, 2.501], [8.66, 5.906, 7.373], [10.467, 9.426, 7.802], [5.587, 7.682, 0.605], [1.41, 8.364, 6.056], [9.839, 3.331, 6.544], [5.779, 10.982, 4.475], [8.732, 0.648, 7.387], [1.989, 3.392, 5.801], [4.637, 2.403, 5.809], [0.772, 0.083, 5.814], [9.712, 10.667, 2.759], [3.092, 1.118, 4.434], [7.133, 2.696, 6.877], [2.725, 6.265, 6.007], [6.25, 4.395, 10.092]], "O": [[8.783, 5.684, 3.532], [9.883, 7.792, 9.987], [8.577, 10.286, 9.641], [0.911, 7.04, 8.422], [6.251, 9.288, 7.189], [6.767, 8.463, 4.403], [4.358, 1.231, 1.384], [10.125, 2.405, 0.239], [9.061, 2.88, 8.978], [10.734, 0.811, 9.185], [9.094, 2.391, 2.501], [0.412, 10.664, 0.746], [1.512, 5.293, 3.731], [9.175, 1.391, 4.735], [6.775, 10.125, 1.744], [10.023, 8.903, 5.211], [8.215, 7.086, 1.31], [1.905, 4.019, 1.477], [4.324, 10.984, 6.826], [5.916, 6.503, 8.574], [6.323, 2.863, 3.232], [1.258, 9.169, 9.697], [10.794, 8.417, 2.016], [3.636, 5.179, 9.47], [2.424, 7.817, 3.607], [0.776, 3.205, 9.249], [4.947, 4.204, 7.626], [3.754, 8.616, 8.054]], "Si": [[4.562, 0.757, 5.35], [0.168, 9.984, 2.253], [9.898, 4.97, 6.87], [5.462, 9.324, 1.113], [1.533, 0.396, 4.332], [0.028, 8.338, 9.02], [2.826, 7.832, 5.194], [5.517, 4.249, 3.58], [4.609, 9.346, 6.948], [8.697, 2.891, 0.964], [5.781, 3.5, 6.398], [2.833, 9.025, 2.491], [9.962, 1.224, 3.295], [8.651, 2.366, 7.429], [1.73, 4.982, 5.36], [3.278, 2.809, 4.843], [9.655, 10.786, 8.498], [10.485, 2.355, 9.663], [2.713, 4.913, 2.533], [7.958, 5.684, 2.075], [5.193, 5.103, 8.992], [6.161, 2.819, 10.548], [0.197, 9.571, 6.216], [5.119, 6.497, 1.675], [1.313, 6.879, 6.866], [5.395, 9.331, 4.122], [1.762, 10.159, 10.898], [4.245, 0.635, 10.847]]}}, "run_times": ["melt and quench on the learned potential PET-MAD-S 1.6 (with VASP's single points, to correct its pressure), 6 runs (98 to 103 atoms): 5,868 to 7,700 s each on 4 vCPUs (AMD EPYC).", "r²SCAN+rVV10 relaxation in VASP, 6 runs (98 to 103 atoms): 368 to 2,265 s each on 16 vCPUs (AMD EPYC, Intel Xeon).", "r²SCAN response to a field in VASP, 4 runs (98 to 103 atoms): 1,057 to 2,800 s each on 16 vCPUs (AMD EPYC).", "r²SCAN+rVV10 force constants in VASP, 4 runs (98 to 103 atoms): 508 to 730 s each on 16 vCPUs (AMD EPYC, Intel Xeon).", "r²SCAN+rVV10 elastic constants in VASP, 6 runs (98 to 103 atoms): 832 to 1,467 s each on 16 vCPUs (AMD EPYC, Intel Xeon).", "HSE06 levels in VASP, 4 runs (98 to 103 atoms): 196 to 281 s each on 16 vCPUs (AMD EPYC).", "r²SCAN optical spectrum in VASP, 4 runs (98 to 103 atoms): 460 to 1,094 s each on 16 vCPUs (AMD EPYC, Intel Xeon)."]}